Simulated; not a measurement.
{"formula": "Ca6Zn2O", "space_group": "P2_1/c", "property": "electric field gradients and quadrupole couplings", "method": {"name": "r²SCAN", "program": "dft", "known_error": "These runs use the DFT code's usual PAW data, as the ground state did."}, "notes": ["The gradients are for atoms at rest. Vzz is the tensor's principal value of largest size. A coupling is the size of eQVzz/h, for the isotope's tabulated quadrupole moment Q (Stone, IAEA, INDC(NDS)-0833, 2021). A site's number counts its element's sites in the structure's order.", "The gradients are those of the magnetic state, whose order, uneven filling of the orbitals or slight distortion can give a site a gradient or an asymmetry that the structure's symmetry forbids. Where it makes a site's atoms differ, the largest is given. An NQR line leaves out the hyperfine field of that order, which would split it."], "caution": "Some of these results are doubtful; see the notes after them.", "structure": {"cell": {"a": 6.774, "b": 7.314, "c": 11.9, "beta": 123.17}, "sites": [["Ca", "4e", 0.1353, 0.0215, 0.2359], ["Ca", "4e", 0.2205, 0.7083, 0.0482], ["Ca", "4e", 0.3437, 0.1794, 0.0474], ["Zn", "4e", 0.2834, 0.0843, 0.7505], ["O", "2a", 0, 0, 0]], "relaxed_in": "r²SCAN", "starting_structure": "a calculated one from the Alexandria database"}, "values": {"sites": {"Ca1": {"Vzz_1e21_V_per_m2": 1.34, "asymmetry": 0.68, "isotope": "43Ca", "quadrupole_coupling_size_MHz": 1.32, "highest_NQR_line_MHz": 0.269}, "Ca2": {"Vzz_1e21_V_per_m2": 2.51, "asymmetry": 0.32, "isotope": "43Ca", "quadrupole_coupling_size_MHz": 2.47, "highest_NQR_line_MHz": 0.524}, "Ca3": {"Vzz_1e21_V_per_m2": 1.14, "asymmetry": 0.54, "isotope": "43Ca", "quadrupole_coupling_size_MHz": 1.13, "highest_NQR_line_MHz": 0.234}, "Zn": {"Vzz_1e21_V_per_m2": -2.86, "asymmetry": 0.91, "Vzz_axis": "at 77° to its shortest bond (to Ca)", "isotope": "67Zn", "quadrupole_coupling_size_MHz": 8.44, "highest_NQR_line_MHz": 2.26}, "O": {"Vzz_1e21_V_per_m2": 0.63, "asymmetry": 0.82, "isotope": "17O", "quadrupole_coupling_size_MHz": 0.391, "highest_NQR_line_MHz": 0.106}}}, "ground_state": {"method": "r²SCAN", "program": "dft", "energy_above_hull_meV_per_atom": 64, "magnetic_order": "ferromagnetic", "kind_of_order_is_decided_in_this_method": false}, "notes_on_the_results": {"notes": ["At Ca1, Ca2, Ca3 and O, a coarser mesh of k-points may change the gradient by up to a quarter, or by 0.04 × 10²¹ V/m² where it is small.", "Where the asymmetry is near 1, Vzz's sign and axis say little.", "The remaining notes are on the crystal's structure and ground state.", "The magnetic order is undecided, since no order with opposed spins was tried. DFT often gives a metal weak moments that the real one lacks, so this one's may not be real."]}, "run_times": {"this_property": ["r²SCAN single point with electric field gradients (18 atoms, 420 k-points, spin-polarised): 7.0 min on 16 vCPUs (Intel Xeon).", "r²SCAN single point with electric field gradients on a coarser k-mesh as a check (18 atoms, 200 k-points, spin-polarised): 84 s on 16 vCPUs (Intel Xeon).", "Together these used 2.2 vCPU-hours."]}}